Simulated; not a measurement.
{"formula": "Y2Zr4Al3N3", "space_group": "C2/c", "property": "orbital make-up of the electronic states", "method": {"name": "r²SCAN, with Löwdin's projections of the states", "program": "our DFT code", "known_error": "In our tests on 61 crystals, our DFT code and VASP agreed within 0.05 eV on a centre and 1 point on a share nine times in ten, but another choice of orbitals often changes a share by 10 to 60% of itself, and typically moves a centre by 0.1 eV, or by 0.3 for an early metal's d and 0.7 for a metal's p."}, "notes": ["Our DFT code projects the states on free atoms' orbitals, made orthogonal by Löwdin's method, and our own script averages over energy, so counts and shares are approximate.", "A shell's centre is the mean energy of the middle 80% of its filled states, over all its element's atoms, and its marks are the means around their 10% and 90% points. Its count includes its share of the bonds, so a formally empty shell has one too.", "What a shell has below the lowest energy that is counted, as in the 2s bands of N, O and F, is left out, so its count can be short.", "Energies are from the Fermi level, and states are counted down to −12 eV. A shell may have gaps between its marks, so its centre is a mean and needn't be a level. Weight in a distant band can pull a mark far out, and the centre too.", "Densities of states are of both spins, and are converged to about 5%, except beside narrow peaks and in dips. Those at the Fermi level are averaged over about 0.1 eV, so beside a steep edge they take in its tail.", "The rest of the states lies in shells that aren't named, such as most elements' outer s, or in no orbital, as between the atoms. Most metals' empty p shells aren't projected on, so their neighbours' counts and shares take in part of that weight.", "The d shell of Y is wide enough to take in part of the neighbours' states, so its weight in the filled states and at the Fermi level can be too high."], "structure": {"cell": {"a": 9.97, "b": 5.755, "c": 14.889, "beta": 103.06}, "sites": [["Y", "8f", 0.0455, 0.0813, 0.8941], ["Zr", "8f", 0.1101, 0.4105, 0.0811], ["Zr", "8f", 0.226, 0.419, 0.419], ["Al", "4e", 0, 0.4332, 0.25], ["Al", "8f", 0.2419, 0.1572, 0.2506], ["N", "4c", 0.25, 0.25, 0], ["N", "8f", 0.0837, 0.2509, 0.5]], "relaxed_in": "r²SCAN", "starting_structure": "a calculated one from the Open Quantum Materials Database"}, "values": {"filled_shells": {"Y 4d": {"electrons_per_atom": 1.8, "centre_eV": -2.63, "lower_mark_eV": -5.6, "upper_mark_eV": -0.6}, "Zr 4d": {"electrons_per_atom": 2.8, "centre_eV": -2.78, "lower_mark_eV": -5.5, "upper_mark_eV": -0.6}, "Al 3p": {"electrons_per_atom": 2.4, "centre_eV": -2.64, "lower_mark_eV": -6.1, "upper_mark_eV": -1.0}, "N 2p": {"electrons_per_atom": 4.0, "centre_eV": -4.85, "lower_mark_eV": -5.7, "upper_mark_eV": -3.8}}, "states_at_the_fermi_level_per_eV_per_atom": 0.37, "mean_states_per_eV_per_atom_in_ranges_from_the_fermi_level": {"−1.5 to 0 eV": 0.45, "−0.3 to 0 eV": 0.27, "0 to 0.3 eV": 0.55, "0 to 1.5 eV": 0.49}, "shares_at_the_fermi_level_percent": {"Zr 4d": 51, "Y 4d": 22, "Al 3p": 11, "N 2p": 5, "the rest": 10}, "states_at_the_fermi_level_per_eV_per_atom_of_its_element": {"Y 4d": 0.49, "Zr 4d": 0.58, "Al 3p": 0.17, "N 2p": 0.072}}, "ground_state": {"method": "r²SCAN", "program": "our DFT code", "energy_above_hull_meV_per_atom": 31, "magnetic_order": "none"}, "notes_on_the_results": {"notes": ["Within 1.5 eV of the Fermi level the density of states, per eV and atom and averaged over about 0.1 eV, is highest (0.91) at −1.30 eV. It stays above half of that from −2.23 to −1.02 eV, which reaches beyond those 1.5 eV. Within 1.5 eV of the Fermi level it is lowest (0.25) at −0.20 eV."]}, "run_times": {"this_property": ["Our DFT code, r²SCAN single point with density of states (24 atoms, 7×7×7 k-mesh, 14×14×14 k-mesh for the density of states): 2.7 min on 16 vCPUs (AMD EPYC)."]}}